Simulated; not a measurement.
{"formula": "Tl4SmY3S8", "space_group": "R-3m", "property": "effective masses", "method": {"name": "r²SCAN+rVV10 without spin–orbit coupling or phonons, as the bare bands' conductivity masses, averaged over each edge's carriers at 300 K", "program": "Our DFT code and BoltzTraP2 26.3.1", "known_error": "We have no test with 4f electrons in the core, and in our tests against HSE06 with spin–orbit coupling, r²SCAN's mean masses were 8% off for the electrons of 12 semiconductors and 13% off for the holes of nine, which were mostly too light."}, "notes": ["A carrier's mass is the harmonic mean over directions.", "The distance to the next band is the least at one k-point, among the states within 0.1 eV of the edge.", "Spin–orbit coupling on its heavy atoms can change the masses markedly.", "Real 4f levels, which are left out, can lie within the gap, and then take the place of a band edge.", "The calculated cell is nearly 4 copies of a smaller one. That folds the bands, so the next band can be the same one, brought from another wavevector.", "The remaining notes are on the crystal's structure and ground state.", "Sm is calculated as trivalent, with its 4f electrons held in the core, so their moment and levels are left out. Its PAW file is pslibrary's, regenerated with an added f projector that was set by agreement with VASP.", "Sm's empty 4f level may really lie below the conduction band, and narrow the gap.", "The gap in r²SCAN+rVV10 is typically 20 to 30% too narrow, by our tests.", "With spin–orbit coupling a gap in r²SCAN+rVV10 is usually too narrow, so it needn't be nearer the real one than the gap without.", "The ground state's values with spin–orbit coupling are our DFT code's without it, plus the changes that VASP finds in r²SCAN, since our DFT code can't add it with our PAW files that hold 4f electrons in the core."], "caution": "The crystal's structure or ground state is in some doubt; see the notes after the results.", "values": {"electron_mass_mₑ": 0.94, "electron_masses_by_direction_mₑ": {"in the ab plane": 1.2, "along c": 0.68}, "electron_density_of_states_mass_mₑ": 1.1, "effective_density_of_conduction_states_at_300_K_per_cm3": 2.8e+19, "distance_to_the_next_conduction_band_eV": 0.05, "hole_mass_mₑ": 0.36, "hole_masses_by_direction_mₑ": {"in the ab plane": 0.58, "along c": 0.21}, "hole_density_of_states_mass_mₑ": 0.4, "effective_density_of_valence_states_at_300_K_per_cm3": 6.3e+18, "distance_to_the_next_valence_band_eV": 0.7}, "structure": {"cell": {"a": 8.033, "c": 22.36}, "sites": [["Tl", "3a", 0, 0, 0], ["Tl", "9e", 0.5, 0, 0], ["Sm", "3b", 0, 0, 0.5], ["Y", "9d", 0.5, 0, 0.5], ["S", "6c", 0, 0, 0.2332], ["S", "18h", 0.1643, 0.8357, 0.0994]], "relaxed_in": "r²SCAN+rVV10", "starting_structure": "a calculated one from the Alexandria database"}, "ground_state": {"method": "r²SCAN+rVV10", "program": "our DFT code", "energy_above_hull_meV_per_atom": 1, "magnetic_order_without_4f_moments": "none"}, "notes_on_the_results": {"notes": ["The remaining notes are on the crystal's structure and ground state.", "The ground state's band edges weren't searched for again with spin–orbit coupling, so its gap with that may be too wide."]}, "run_times": {"this_property": ["Our DFT code, r²SCAN+rVV10 single point with band energies, 6 runs (16 atoms, 25 k-points): from 8 s (bands at 19 k-points) to 31 s (bands at 320 k-points) on 16 vCPUs (Intel Xeon), summing to 2.0 min.", "BoltzTraP2, band interpolation and Boltzmann transport (16 atoms, 7 bands, 337 irreducible k-points): 8 s on 4 vCPUs (Intel Xeon).", "Together these used 33 vCPU-minutes."]}}